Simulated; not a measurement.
{"title": "On fluorinated monoclinic ZrO₂(-111), with 18.0 F per nm², one Zr atom takes 1 dmae in exchange for the surface's halide", "sort": "ligand exchange", "process": "A model of a step in thermal atomic layer etching. Materials and reagents are varied systematically, so this pair needn't be a known or workable etch.", "surface": "fluorinated monoclinic ZrO₂(-111), with 18.0 F per nm². The reacting atom is one of the top Zr atoms, chosen for its bonds to F. As prepared it has 5 F and 3 O as neighbours, of which 1 F is terminal. But the starting surface here is a rebuilt form that a search found, 0.85 eV below the prepared one in r²SCAN+rVV10, in which the Zr atom has already come out onto the surface, 6.4 Å from its site, and has 6 F as neighbours. An O and an F have also traded sites 8 Å from that atom, which gives 0.2 eV of that gain.", "notation": "Each energy is that of its equation's right side less the left, so it's negative where energy is released. What isn't in square brackets is a gas. dmae is 2-dimethylaminoethoxide.", "series": [{"series": "On fluorides and fluorinated surfaces, a metal atom takes 1 dmae in exchange for the surface's halide", "what_changes": "the surface", "here": "fluorinated monoclinic ZrO₂(-111), with 18.0 F per nm²"}, {"series": "On fluorinated monoclinic ZrO₂(-111), with 18.0 F per nm², one Zr atom takes 1 of an anionic ligand in exchange for the surface's halide", "what_changes": "the ligand", "here": "dmae"}, {"series": "On fluorinated monoclinic ZrO₂(-111), with 18.0 F per nm², one Zr atom takes one dmae after another", "what_changes": "their number", "here": 1}], "method": {"slab": "The slab was cut from the bulk crystal, with 3 trilayers, of which the lowest is held. Some of the top layer's O were each exchanged for two F, at places that were sought with the learned potential PET-MAD and ranked in r²SCAN+rVV10. That layer is an oxyfluoride, with about a quarter of the F below the surface. Its back has the same ending, which is held too. For this record DFT relaxed all but the 48 held atoms of the slab's 132 (Zr₃₆O₄₈F₄₈), in a periodic cell of 11.97 by 12.18 Å at 114° (1.33 nm²) that is 30 Å high.", "dft": "Plane-wave PAW DFT in our DFT code, with a cutoff of 570 eV (around which the plane waves fade out), the Γ point alone, Gaussian smearing of 0.02 eV and a dipole correction. Each gas is one molecule in a box, at the same cutoff. Structures were converged on r²SCAN+rVV10's own forces, to 0.03 eV/Å unless a doubt says otherwise, by our optimiser, in which a learned potential only chooses the next point. Each energy is then a single point with a search for lower electronic states, magnetic ones included. The values in HSE06-D3(BJ), rev-vdW-DF2, RPBE and ωB97M-V are such single points on r²SCAN+rVV10's structures, and not those methods' own minima or saddles. RPBE has no dispersion term, so can put a state that dispersion binds, as it does a large adsorbed molecule, far too high.", "search": "Each changed surface was searched with the potential PET-MAD-S 1.6, learned from r²SCAN without spin, with D3(BJ) added, in 624 to 768 relaxations from random starts, short hot dynamics, ligands placed anew and hops of anions. Only forms in which every ligand is whole and bonded to the reacting atom, and no other metal atom has moved by over 1.6 Å, were counted. Those counts include a deeper search, from new starts and with more moves of anions, for the starting surface, the surface with 1 dmae on its Zr atom and 1 F fewer and the surface without its Zr atom and 4 F. The prepared surface stays the start unless DFT puts another form over 0.1 eV lower. A further search began from a form of the state before that DFT had relaxed. The vacancy was also searched without the limit on moves, which found nothing over 0.1 eV below the given form. More starts were then made from these states' forms and their relatives' (with other ligands, or more or fewer, on this slab or a like one), and most were first relaxed and ranked with a second learned potential. Such a start led DFT to the given form of [the starting surface], [the surface with 1 dmae on its Zr atom and 1 F fewer] and [the surface without its Zr atom and 4 F]. This record's counts and times leave out that ranking, and the starts that weren't kept. Molecules' shapes and spins were searched with the learned potential OrbMol-v2. DFT relaxed the lowest one or few of each, and its own lowest is given. A lower form may exist."}, "known_errors": ["This sort missed our check against the temperatures at which chlorosilanes and TiCl₄ begin to etch fluoride powders, which tests only an order. Over 17 cases, the energy of an atom's whole removal from one flat face in r²SCAN+rVV10 put 28 of 38 like pairs (74%) in the measured order, where the mark was 75% and chance gives 50%. Those cases rest on seven slabs, and no other ligand or sort of surface was tested.", "A search with twice the effort and another seed led DFT to a form of one of the changed surfaces over 0.1 eV lower in 11 of 46 repeated cases (by up to 1.33 eV). Those repeats were made without any deeper search. On halides, slabs with 1.5 to 2.1 times the atoms changed 12 cases' energies by 0.076 eV on average (2.1% of their mean size), and by at most 0.22. VASP, on the same structures and where it found the same total moments, changed 26 cases' energies by 0.035 eV on average (1.3% of their mean size), and by at most 0.18. A finer k-mesh changed 24 cases' energies by 0.007 eV on average (0.2% of their mean size), and by at most 0.08.", "With two or more ligands on the atom, one search alone can miss a far lower form. ", "Molecules and crystals passed our check of the changes between like cases, against measured or tabulated enthalpies, which include the vibrations that these energies lack. r²SCAN+rVV10's mean errors, with their shares of the enthalpies' mean size, were 0.17 eV (5%) for 19 sublimations of halides, 0.10 eV (9%) for 13 gaseous dimers and adducts, 0.31 eV (33%) for 9 gas reactions that each exchange two to four F for Cl (half of it from InF₃ alone) and 0.33 eV (35%) for 4 reactions that form gaseous acetylacetonates. In the first two groups its values mostly lie above the enthalpies. On r²SCAN+rVV10's structures the four shares were 4, 8, 50 and 52% in HSE06-D3(BJ); 11, 10, 39 and 46% in rev-vdW-DF2; 43, 42, 41 and 53% in RPBE; 4, 5, 35 and 24% in ωB97M-V.", "Energies are electronic ones, extrapolated to no smearing, with no zero-point, thermal or entropy terms and no spin–orbit coupling. They hold for this slab and coverage, and the slab's size wasn't varied for this case.", "These are differences between minima. No barrier was calculated, nor any decomposition of the ligands, and each gas is the one written molecule, though some would condense or form larger ones."], "doubts": ["Some of these results are doubtful; see the notes after them."], "values": [{"quantity": "energy to take up the last ligand from its acid", "definition": "[the starting surface] + Hdmae → [the surface with 1 dmae on its Zr atom and 1 F fewer] + HF", "eV": {"r²SCAN+rVV10": -1.22, "HSE06-D3(BJ)": -1.13, "rev-vdW-DF2": -0.84, "RPBE": 1.06, "ωB97M-V": -1.35}, "agreement": "The 4 methods with dispersion agree on the sign, and span 0.51 eV, or 42% of r²SCAN+rVV10's value. RPBE, without dispersion, has the opposite sign to r²SCAN+rVV10."}, {"quantity": "energy for the atom to leave with its ligands", "definition": "[the surface with 1 dmae on its Zr atom and 1 F fewer] → [the surface without its Zr atom and 4 F] + ZrF₃(dmae)", "eV": {"r²SCAN+rVV10": 3.58, "HSE06-D3(BJ)": 3.35, "rev-vdW-DF2": 2.74, "RPBE": 0.01, "ωB97M-V": 3.74}, "agreement": "The 4 methods with dispersion agree on the sign, and span 1.00 eV, or 28% of r²SCAN+rVV10's value."}, {"quantity": "energy for the atom to leave as its plain halide", "definition": "[the starting surface] → [the surface without its Zr atom and 4 F] + ZrF₄", "eV": {"r²SCAN+rVV10": 2.66, "HSE06-D3(BJ)": 2.46, "rev-vdW-DF2": 2.09, "RPBE": 0.89, "ωB97M-V": 2.71}, "agreement": "The 4 methods with dispersion agree on the sign, and span 0.62 eV, or 23% of r²SCAN+rVV10's value. RPBE, without dispersion, has the same sign as r²SCAN+rVV10."}, {"quantity": "energy of the whole removal from this site", "definition": "[the starting surface] + Hdmae → [the surface without its Zr atom and 4 F] + ZrF₃(dmae) + HF", "eV": {"r²SCAN+rVV10": 2.37, "HSE06-D3(BJ)": 2.22, "rev-vdW-DF2": 1.9, "RPBE": 1.07, "ωB97M-V": 2.39}, "agreement": "The 4 methods with dispersion agree on the sign, and span 0.49 eV, or 21% of r²SCAN+rVV10's value. RPBE, without dispersion, has the same sign as r²SCAN+rVV10."}], "notes": ["With 1 dmae, 1 of the surface's own O has changed site. That state's energy includes this, on which the methods can differ much.", "With 1 dmae, the Zr atom has moved 6.5 Å from its place in the rebuilt surface."], "states": {"about": "All of these are r²SCAN+rVV10's, unless a key names another method. An atom's number is its place in the cell, and a bonded neighbour is any atom within about 1.3 times the sum of the covalent radii. A slab's gap and edges are those of the whole thin slab at its k-points, surface states and underside included, so they aren't the material's own. Where a molecule has no bound empty level, its LUMO is a state of its box. The dipole is the whole cell's, and is positive where its positive end is on top. Numbers differ from state to state. Positions are those of the reacting atom, its ligands and their bonded neighbours, or of the atoms around a vacancy, with the vacuum along +z.", "each": [{"state": "the starting surface", "formula": "Zr₃₆O₄₈F₄₈", "other_starts_relaxed_by_dft_lie_higher_by_eV": [0.19, 0.33, 0.33, 0.37, 0.37, 0.43, 0.43, 0.85], "bonded_neighbours_Å": {"Zr112": "F128 1.89, F131 1.89, F95 1.90, F124 2.22, F130 2.22, F127 2.24"}, "bonds_that_tie_it_to_the_surface_Å": {"Zr112": [2.22, 2.22, 2.24]}, "bader_charges_e": {"Zr112": 2.82}, "gap_eV": {"r²SCAN+rVV10": 4.6, "HSE06-D3(BJ)": 5.74}, "band_edges_from_the_vacuum_eV": {"r²SCAN+rVV10": {"highest_filled": -9.79, "lowest_empty": -5.18}, "HSE06-D3(BJ)": {"highest_filled": -10.65, "lowest_empty": -4.91}}, "dipole_e_Å": -0.2, "positions_Å": "F95 0.27 -3.77 18.82; Zr112 -0.48 -2.16 18.16; F124 -1.20 -0.70 16.65; F127 0.88 -2.41 16.40; F128 -1.99 -1.82 19.26; F130 -1.85 -3.40 16.92; F131 0.73 -0.84 18.77"}, {"state": "the surface with 1 dmae on its Zr atom and 1 F fewer", "formula": "Zr₃₆C₄H₁₀NO₄₉F₄₇", "other_starts_relaxed_by_dft_lie_higher_by_eV": [0.39, 0.53, 0.77, 1.08, 1.09, 1.09, 1.23, 1.25, 1.66], "bonded_neighbours_Å": {"Zr111": "F131 1.91, F127 2.03, F124 2.09, F120 2.17, O132 2.10, O108 2.37, N135 2.41"}, "bonds_that_tie_it_to_the_surface_Å": {"Zr111": [2.03, 2.09, 2.17, 2.37]}, "ligands'_bonds_to_metal_atoms_Å": ["dmae: O132–Zr111 2.10, O132–Zr113 2.21, N135–Zr111 2.41"], "rise_from_its_starting_place_Å": -0.8, "bader_charges_e": {"Zr111": 2.75, "O132": -1.21, "N135": -1.1, "sum over the ligands": -0.45}, "gap_eV": {"r²SCAN+rVV10": 4.6, "HSE06-D3(BJ)": 5.68}, "band_edges_from_the_vacuum_eV": {"r²SCAN+rVV10": {"highest_filled": -7.77, "lowest_empty": -3.17}, "HSE06-D3(BJ)": {"highest_filled": -8.57, "lowest_empty": -2.89}}, "dipole_e_Å": 1.26, "positions_Å": "O108 -6.19 1.49 15.05; Zr111 -5.70 1.68 17.36; Zr113 -7.65 -0.22 15.03; F120 -4.33 3.03 16.35; F124 -7.00 3.21 16.79; F127 -4.20 0.64 16.47; F131 -5.29 2.74 18.89; O132 -7.26 0.29 17.14; C133 -7.51 -0.78 18.07; C134 -6.19 -1.19 18.67; N135 -5.44 0.02 19.09; C136 -6.00 0.53 20.36; C137 -4.01 -0.30 19.28; H138 -7.97 -1.63 17.56; H139 -8.23 -0.43 18.82; H140 -5.59 -1.71 17.92; H141 -6.33 -1.87 19.52; H142 -5.98 -0.27 21.11; H143 -7.03 0.85 20.22; H144 -5.41 1.37 20.70; H145 -3.89 -1.00 20.12; H146 -3.60 -0.75 18.38; H147 -3.46 0.62 19.51"}, {"state": "Hdmae", "formula": "C₄H₁₁NO", "bonded_neighbours_Å": {"H1": "O2 0.97"}, "bader_charges_e": {"H1": 0.57, "O2": -1.14, "N5": -1.05}}, {"state": "HF", "formula": "HF", "bonded_neighbours_Å": {"H1": "F2 0.92"}, "bader_charges_e": {"H1": 0.72, "F2": -0.72}}, {"state": "the surface without its Zr atom and 4 F", "formula": "Zr₃₅O₄₈F₄₄", "other_starts_relaxed_by_dft_lie_higher_by_eV": [0.06, 0.09, 0.1, 0.12, 0.15, 1.17, 1.21, 1.3, 1.33, 1.37], "bonded_neighbours_Å": {"F123": "Zr105 1.89", "F126": "Zr111 1.89", "F121": "Zr102 1.89", "Zr105": "F123 1.89, F99 2.23, O92 2.12, O109 2.15, O89 2.19, O86 2.23, O79 2.25", "F124": "Zr106 1.90", "Zr112": "F127 1.88, F117 2.12, F100 2.24, F114 2.41, O85 2.06, O109 2.15, O89 2.16", "Zr106": "F124 1.90, F119 2.19, O88 2.11, O108 2.13, O85 2.16, O91 2.25, O80 2.30"}, "gap_eV": {"r²SCAN+rVV10": 4.55, "HSE06-D3(BJ)": 5.69}, "dipole_e_Å": 0.01, "positions_Å": "Zr105 8.45 9.46 14.56; Zr106 14.61 13.20 14.60; Zr112 11.37 10.92 15.24; F121 5.50 10.90 16.69; F123 8.24 9.57 16.44; F124 14.81 12.93 16.47; F126 4.81 7.33 17.01"}, {"state": "ZrF₃(dmae)", "formula": "ZrC₄H₁₀NOF₃", "bonded_neighbours_Å": {"Zr1": "F2 1.92, F4 1.93, F3 1.93, O5 1.96, N8 2.49"}, "bader_charges_e": {"Zr1": 2.71, "F2": -0.72, "F3": -0.72, "F4": -0.72, "O5": -1.2, "N8": -1.09}, "homo_lumo_gap_eV": {"r²SCAN+rVV10": 5.92, "HSE06-D3(BJ)": 7.07}, "positions_Å": "Zr1 7.71 7.67 9.04; F2 6.74 6.15 8.37; F3 6.39 8.53 10.14; F4 9.18 6.89 10.01; O5 8.24 8.50 7.34; C6 9.13 9.57 7.14; C7 9.88 9.83 8.44; N8 8.93 9.77 9.57; C9 9.65 9.76 10.85; C10 8.01 10.91 9.54; H11 8.58 10.46 6.82; H12 9.85 9.33 6.35; H13 10.42 10.79 8.42; H14 10.62 9.03 8.60; H15 8.92 9.65 11.66; H16 10.33 8.91 10.88; H17 10.21 10.69 11.00; H18 7.33 10.85 10.38; H19 8.56 11.86 9.58; H20 7.41 10.89 8.63"}, {"state": "ZrF₄", "formula": "ZrF₄", "bonded_neighbours_Å": {"Zr1": "F5 1.90, F3 1.90, F2 1.90, F4 1.90"}, "bader_charges_e": {"Zr1": 2.75, "F5": -0.69}}]}, "notes_on_the_results": {"doubts": ["In the surface with 1 dmae on its Zr atom and 1 F fewer, 3 atoms that lay over 6 Å from the site have moved by over 0.9 Å, so its energy includes a wider rearrangement, and may depend on the cell."]}, "run_times": ["r²SCAN+rVV10 relaxation in our DFT code, with the learned potential PET-MAD choosing the steps, 40 runs (127 to 147 atoms): 41 to 286 s each on 16 vCPUs (AMD EPYC, AMD EPYC 9755, Intel Xeon).", "r²SCAN+rVV10 single point in our DFT code, with a search for lower electronic states, 40 runs (127 to 147 atoms): 79 to 388 s each on 16 vCPUs (AMD EPYC, AMD EPYC 9755, Intel Xeon, Intel Xeon Platinum 8259CL).", "search for low forms with the learned potential PET-MAD and D3(BJ), 9 runs (127 to 147 atoms): 1,412 to 5,855 s each on 16 vCPUs (AMD EPYC, Intel Xeon).", "search for low forms with the learned potential PET-MAD and D3(BJ), 2 runs (132 atoms): 2,909 to 4,368 s each on 32 vCPUs (AMD EPYC, Intel Xeon).", "rev-vdW-DF2 single point in our DFT code, with a search for lower electronic states, 4 runs (127 to 147 atoms): 92 to 219 s each on 16 vCPUs (AMD EPYC 9755).", "RPBE single point in our DFT code, with a search for lower electronic states, 4 runs (127 to 147 atoms): 79 to 139 s each on 16 vCPUs (AMD EPYC 9755).", "HSE06-D3(BJ) single point in our DFT code, with a search for lower electronic states, 4 runs (127 to 147 atoms): 18 to 21 s each on one H100.", "ωB97M-V single point in our DFT code, with a search for lower electronic states, 4 runs (127 to 147 atoms): 46 to 58 s each on one H100.", "search for a molecule's low forms with the learned potential OrbMol-v2, 4 runs (2 to 20 atoms): 13 to 43 s each on 8 vCPUs (AMD EPYC, Intel Xeon).", "r²SCAN+rVV10 relaxation of a molecule in our DFT code, with the learned potential OrbMol-v2 choosing the steps, 4 runs (2 to 20 atoms): 12 to 86 s each on 16 vCPUs (AMD EPYC, Intel Xeon).", "r²SCAN+rVV10 single point of a molecule in our DFT code, with a search for lower electronic states, 3 runs (2 to 17 atoms): 32 to 51 s each on 8 vCPUs (AMD EPYC).", "rev-vdW-DF2 single point of a molecule in our DFT code, with a search for lower electronic states, 3 runs (2 to 17 atoms): 18 to 31 s each on 8 vCPUs (AMD EPYC).", "RPBE single point of a molecule in our DFT code, with a search for lower electronic states, 3 runs (2 to 17 atoms): 9 to 18 s each on 8 vCPUs (AMD EPYC).", "HSE06-D3(BJ) single point of a molecule in our DFT code, with a search for lower electronic states, 2 runs (5 to 17 atoms): 12 to 17 s each on one H200.", "ωB97M-V single point of a molecule in our DFT code, with a search for lower electronic states, 2 runs (5 to 17 atoms): 14 to 19 s each on one H200.", "HSE06-D3(BJ) single point of a molecule in our DFT code, with a search for lower electronic states (2 atoms): 19 s on 8 vCPUs (AMD EPYC).", "ωB97M-V single point of a molecule in our DFT code, with a search for lower electronic states (2 atoms): 66 s on 8 vCPUs (AMD EPYC).", "r²SCAN+rVV10 single point of a molecule in our DFT code, with a search for lower electronic states (20 atoms): 113 s on 16 vCPUs (Intel Xeon).", "rev-vdW-DF2 single point of a molecule in our DFT code, with a search for lower electronic states (20 atoms): 142 s on 16 vCPUs (Intel Xeon).", "RPBE single point of a molecule in our DFT code, with a search for lower electronic states (20 atoms): 18 s on 16 vCPUs (AMD EPYC).", "HSE06-D3(BJ) single point of a molecule in our DFT code, with a search for lower electronic states (20 atoms): 148 s on 16 vCPUs (Intel Xeon).", "ωB97M-V single point of a molecule in our DFT code, with a search for lower electronic states (20 atoms): 327 s on 16 vCPUs (Intel Xeon)."]}